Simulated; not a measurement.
{"formula": "CrSb", "space_group": "P6_3/mmc", "property": "orbital make-up of the electronic states", "method": {"name": "r²SCAN, with Löwdin's projections of the states", "program": "our DFT code", "known_error": "In our tests on 61 crystals, our DFT code and VASP agreed within 0.05 eV on a centre and 1 point on a share nine times in ten, but another choice of orbitals often changes a share by 10 to 60% of itself, and typically moves a centre by 0.1 eV, or by 0.3 for an early metal's d and 0.7 for a metal's p."}, "notes": ["Our DFT code projects the states on free atoms' orbitals, made orthogonal by Löwdin's method, and our own script averages over energy, so counts and shares are approximate.", "A shell's centre is the mean energy of the middle 80% of its filled states, over all its element's atoms, and its marks are the means around their 10% and 90% points. Its count includes its share of the bonds, so a formally empty shell has one too.", "Energies are from the Fermi level, and states are counted down to −17 eV. A shell may have gaps between its marks, so its centre is a mean and needn't be a level. Weight in a distant band can pull a mark far out, and the centre too.", "Densities of states are of both spins, and are converged to about 5%, except beside narrow peaks and in dips. Those at the Fermi level are averaged over about 0.1 eV, so beside a steep edge they take in its tail.", "The rest of the states lies in shells that aren't named, such as most elements' outer s, or in no orbital, as between the atoms. Most metals' empty p shells aren't projected on, so their neighbours' counts and shares take in part of that weight.", "These states are calculated without spin–orbit coupling, which would split Sb 5p.", "The remaining notes are on the crystal's structure and ground state.", "r²SCAN can give a metal moments that are too large, or that the real one lacks, and can choose the wrong order.", "r²SCAN's large moments on Cr made several metals' volumes over 5% too large in our tests."], "caution": "The crystal's structure or ground state is in some doubt; see the notes after the results.", "values": {"filled_shells": {"Cr 3d": {"electrons_per_atom": 5.0, "centre_eV": -2.68, "lower_mark_eV": -4.5, "upper_mark_eV": -1.5}, "Sb 5s": {"electrons_per_atom": 1.6, "centre_eV": -10.09, "lower_mark_eV": -11.3, "upper_mark_eV": -6.8}, "Sb 5p": {"electrons_per_atom": 3.7, "centre_eV": -3.46, "lower_mark_eV": -5.7, "upper_mark_eV": -1.5}}, "states_at_the_fermi_level_per_eV_per_atom": 0.41, "mean_states_per_eV_per_atom_in_ranges_from_the_fermi_level": {"−1.5 to 0 eV": 0.28, "−0.3 to 0 eV": 0.16, "0 to 0.3 eV": 0.78, "0 to 1.5 eV": 0.75}, "shares_at_the_fermi_level_percent": {"Cr 3d": 64, "Sb 5p": 24, "Sb 5s": 6, "the rest": 6}, "states_at_the_fermi_level_per_eV_per_atom_of_its_element": {"Cr 3d": 0.52, "Sb 5s": 0.053, "Sb 5p": 0.2}}, "structure": {"cell": {"a": 4.171, "c": 5.541}, "sites": [["Cr", "2a", 0, 0, 0], ["Sb", "2c", "1/3", "2/3", 0.25]], "relaxed_in": "r²SCAN", "starting_structure": "a measured one from the Crystallography Open Database"}, "ground_state": {"method": "r²SCAN", "program": "our DFT code", "energy_above_hull_meV_per_atom": 0, "magnetic_order": "antiferromagnetic"}, "notes_on_the_results": {"notes": ["Within 1.5 eV of the Fermi level the density of states, per eV and atom and averaged over about 0.1 eV, is highest (1.12) at +0.45 eV. It stays above half of that from +0.03 to +0.97 eV. Within 1.5 eV of the Fermi level it is lowest (0.12) at −0.20 eV.", "The remaining notes are on the crystal's structure and ground state.", "Its volume ends 5% larger than in the measured structure from which it began, which is beyond the usual error."]}, "run_times": {"this_property": ["Our DFT code, r²SCAN single point with density of states (4 atoms, 700 k-points, 3,888-point k-mesh for the density of states, spin-polarised): 10 s on 16 vCPUs (AMD EPYC)."]}}